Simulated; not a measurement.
{"formula": "Ca2MnSi2", "space_group": "C2/m", "property": "Bader charges", "method": {"name": "r²SCAN, with Bader's analysis of the density", "program": "our DFT code", "known_error": "In our tests on over 100 crystals, our DFT code's and VASP's mean charges of an element differed by 0.01 e in the median, and by about 0.3 e at most, in perchlorates, where our DFT code's match a calculation with all the electrons."}, "notes": ["Sites are numbered by element in the order of the structure's list, and are given only where an element's atoms differ by 0.05 e or more.", "A Bader charge is not an oxidation state: in a salt it's usually smaller, and in an alloy it also counts how the atoms share the space.", "Our own script averages the atoms' charges, and gives any maximum of the density on a bond between two like atoms of a non-metal or metalloid to those atoms.", "Electrons between the atoms, as in an electride, count as an atom's unless the density has a maximum there.", "The remaining notes are on the crystal's structure and ground state.", "r²SCAN can give a metal moments that are too large, or that the real one lacks, and can choose the wrong order."], "structure": {"cell": {"a": 10.913, "b": 4.386, "c": 10.382, "beta": 119.67}, "sites": [["Ca", "4i", 0.007, 0, 0.1803], ["Ca", "4i", 0.1851, 0, 0.6063], ["Mn", "4i", 0.2776, 0, 0.1244], ["Si", "4i", 0.3683, 0, 0.9433], ["Si", "4i", 0.4927, 0, 0.6153]], "relaxed_in": "r²SCAN", "starting_structure": "a calculated one from the Alexandria database"}, "values": {"mean_charges_e": {"Ca": 1.34, "Mn": 0.27, "Si": -1.48}, "charges_of_unlike_sites_e": {"Si1": -1.3, "Si2": -1.65}, "mean_basin_volumes_Å3": {"Ca": 14.6, "Mn": 17.4, "Si": 30.7}}, "ground_state": {"method": "r²SCAN", "program": "our DFT code", "energy_above_hull_meV_per_atom": 50, "magnetic_order": "antiferromagnetic"}, "run_times": {"this_property": ["Our DFT code, r²SCAN single point with Bader charges (20 atoms, 288 k-points, spin-polarised): 2.4 min on 16 vCPUs (Intel Xeon)."]}}